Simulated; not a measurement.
{"formula": "Nb2MoPd", "space_group": "P4/mmm", "property": "plasma frequency and Fermi velocity", "method": {"name": "r²SCAN", "program": "The DFT code and BoltzTraP2 26.3.1", "known_error": "In our tests on 28 metals, its plasma frequencies missed the measured ones by 13% in the median and were mostly too high, most of all in the magnets Fe and FeSn, at 1.7 and 2.6 times the measured."}, "notes": ["BoltzTraP2 interpolated the bands from 664 irreducible k-points. The sums over the Fermi surface are at 300 K, without spin–orbit coupling. The plasma frequency is Drude's, unscreened. All electrons are taken to have one mean free path λ, which isn't calculated. Correlations that make electrons heavier are left out."], "values": {"plasma_frequency_eV": 5.41, "rms_fermi_velocity_1e5_m_per_s": 4.58, "resistivity_times_mean_free_path_1e-16_ohm_m2": 8.33, "lowest_plasma_frequency_eV": 5.04, "highest_plasma_frequency_eV": 6.08, "resistivity_times_mean_free_path_along_best_axis_1e-16_ohm_m2": 7.04, "resistivity_times_mean_free_path_along_worst_axis_1e-16_ohm_m2": 9.16}, "structure": {"cell": {"a": 3.255, "c": 6.292}, "sites": [["Nb", "2g", 0, 0, 0.2376], ["Mo", "1c", 0.5, 0.5, 0], ["Pd", "1d", 0.5, 0.5, 0.5]], "relaxed_in": "r²SCAN", "starting_structure": "a calculated one from the Alexandria database"}, "ground_state": {"method": "r²SCAN", "program": "dft", "energy_above_hull_meV_per_atom": 85, "magnetic_order": "none"}, "notes_on_the_results": {"notes": ["The plasma frequency is 5.04 eV in the ab plane and 6.08 along c, with a root mean square of 5.41. On their own k-mesh, these sums have 0.89 states per eV and atom at the Fermi level.", "The resistivity times λ is 9.16 × 10⁻¹⁶ Ω m² in the ab plane and 7.04 along c, with a harmonic mean of 8.33."]}, "run_times": {"this_property": ["r²SCAN single point with band energies, 5 runs (4 atoms, 648 k-points): from 9 s (bands at 288 k-points) to 20 s (bands at 664 k-points) on 4 vCPUs (AMD EPYC), summing to 64 s.", "BoltzTraP2, band interpolation and Boltzmann transport, 3 runs (4 atoms, 4 bands): from 8 s (108 irreducible k-points) to 8 s (664 irreducible k-points) on 4 vCPUs (AMD EPYC), summing to 24 s.", "Together these used 5.9 vCPU-minutes."]}}